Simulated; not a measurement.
{"formula": "Ag2ZnGeTe4", "space_group": "I-4", "property": "surface energy and band edges", "of": {"face": "(0 0 1)", "terminations": ["half a plane of Te, with AgZn at 1.49 Å beneath it as cut", "half a plane of Te, with AgGe at 1.51 Å beneath it as cut"]}, "method": {"name": "r²SCAN+rVV10 on a slab", "program": "dft"}, "notes": ["The cut leaves half of one plane on each side, and a face that ends in a whole plane can have very different values.", "The cut breaks 5.0 Ag–Te (2.75 to 2.78 Å), 2.5 Ge–Te (2.61 Å) and 2.5 Zn–Te (2.63 Å) bonds per nm², for the two new faces together.", "The slab's two sides differ, so its energy and stress are their means, and any pair of numbers is in the order of the terminations.", "The slab is bare and stoichiometric. A learned potential (PET-OMat) chose its cut.", "The values leave out spin–orbit coupling.", "The remaining notes are on the crystal's structure and ground state.", "The ground state's two gaps alone don't show whether spin–orbit coupling has inverted the bands.", "r²SCAN+rVV10 puts Cu's and Ag's filled d levels too high, so such a compound's gap is typically 0.6 to 1.1 eV too narrow, and can close.", "With spin–orbit coupling a gap in r²SCAN+rVV10 is usually too narrow, unless the bands are inverted, so it needn't be nearer the real one than the gap without."], "caution": "Some of these results are doubtful; see the notes after them.", "values": {"mean_surface_energy_J_per_m2": null, "ionisation_energy_eV": null, "electron_affinity_eV": null}, "structure": {"cell": {"a": 6.319, "c": 12.005}, "sites": [["Ag", "2a", 0, 0, 0], ["Ag", "2c", 0, 0.5, 0.25], ["Zn", "2b", 0, 0, 0.5], ["Ge", "2d", 0, 0.5, 0.75], ["Te", "8g", 0.2305, 0.2534, 0.6242]], "relaxed_in": "r²SCAN+rVV10", "starting_structure": "a calculated one, made by putting other elements into a structure from the Materials Project or the Crystallography Open Database and relaxing it with the learned potential PET-OMat", "slab": {"atoms": 64, "thickness_A": 24.0, "surface_cell": {"a": 6.32, "b": 12.64, "gamma": 90.0}}}, "ground_state": {"method": "r²SCAN+rVV10", "program": "dft", "energy_above_hull_meV_per_atom": 0, "magnetic_order": "none"}, "notes_on_the_results": {"notes": ["As cut, the slab seems to have an electric field inside, from a polar cut or from charge that passes between its sides, and it wasn't relaxed. Another termination of this face needn't have one. Such a field tilts a slab's levels, and makes its energy depend on its thickness. So its figures are unreliable, and none is given as a value."], "on_the_method": {"known_error": "None applies, since it gives no value."}}, "run_times": {"this_property": ["The learned potential PET-OMat, first guess at the structure, which DFT may not use (8 atoms): 9 s on 4 vCPUs (Intel Xeon).", "The learned potential PET-OMat, screening and relaxations of candidate slabs, 4 runs (at most 128 atoms): from 56 s (1 face) to 5.7 min (14 faces) on 16 vCPUs (AMD EPYC), summing to 10 min.", "r²SCAN+rVV10 single point, 33 runs: from 12 s (16 atoms, 96 k-points) to 4.7 min (64 atoms, 40 k-points, cell with vacuum) on 16 vCPUs (AMD EPYC), summing to 57 min.", "r²SCAN+rVV10 single point, 6 runs: from 18 s (8 atoms, 140 k-points) to 3.0 min (8 atoms, 1,064 k-points) on 4 vCPUs, summing to 9.7 min.", "r²SCAN+rVV10 single point (16 atoms, 539 k-points): 9 s on one H100 GPU.", "r²SCAN+rVV10 relaxation in a fixed cell, 9 runs (cell with vacuum): from 53 s (24 atoms, 9 k-points, 9 steps) to 4.0 min (80 atoms, 6 k-points, 8 steps) on 16 vCPUs (AMD EPYC), summing to 17 min.", "r²SCAN+rVV10 single point with band energies, 3 runs (cell with vacuum): from 2.3 min (40 atoms, 16 k-points, bands at 20 k-points) to 5.2 min (80 atoms, 12 k-points, bands at 14 k-points) on 16 vCPUs (AMD EPYC), summing to 10 min.", "r²SCAN+rVV10 single point with band energies (8 atoms, 75 k-points, bands at 1 k-point): 12 s on 4 vCPUs (AMD EPYC).", "HSE06 single point with band energies (8 atoms, 75 k-points, bands at 1 k-point): 32 s on 16 vCPUs (AMD EPYC).", "HSE06 single point, 3 runs: from 39 s (8 atoms, 75 k-points) to 17 min (24 atoms, 6 k-points, cell with vacuum) on 16 vCPUs (AMD EPYC), summing to 33 min.", "HSE06 single point (48 atoms, 4 k-points, cell with vacuum): 35 min on 32 vCPUs (AMD EPYC).", "Together these used 54 vCPU-hours and 9 s of an H100.", "These runs were for 9 cuts of its faces together."]}}